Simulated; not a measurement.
{"formula": "Ca4Al6O13", "space_group": "I-43m", "property": "electric field gradients and quadrupole couplings", "method": {"name": "r²SCAN", "program": "dft", "known_error": "In our tests on 74 crystals, 83 quadrupole couplings of various elements lay typically 10% from the measured ones, and within 25% four times in five, though small ones can be far off."}, "notes": ["The gradients are for atoms at rest. Vzz is the tensor's principal value of largest size. A coupling is the size of eQVzz/h, for the isotope's tabulated quadrupole moment Q (Stone, IAEA, INDC(NDS)-0833, 2021). A site's number counts its element's sites in the structure's order.", "The remaining notes are on the crystal's structure and ground state.", "The gap in r²SCAN is typically 20 to 30% too narrow, by our tests."], "caution": "The crystal's structure or ground state is in some doubt; see the notes after the results.", "values": {"sites": {"Ca": {"Vzz_1e21_V_per_m2": -3.82, "asymmetry": 0.0, "isotope": "43Ca", "quadrupole_coupling_size_MHz": 3.77, "highest_NQR_line_MHz": 0.808}, "Al": {"Vzz_1e21_V_per_m2": 0.28, "asymmetry": 0.0, "Vzz_axis": "along ⟨100⟩", "isotope": "27Al", "quadrupole_coupling_size_MHz": 0.98, "highest_NQR_line_MHz": 0.294}, "O1": {"Vzz_1e21_V_per_m2": 0.0}, "O2": {"Vzz_1e21_V_per_m2": 2.37, "asymmetry": 0.43, "isotope": "17O", "quadrupole_coupling_size_MHz": 1.47, "highest_NQR_line_MHz": 0.426}}}, "structure": {"cell": {"a": 8.794}, "sites": [["Ca", "8c", 0.1538, 0.1538, 0.1538], ["Al", "12d", 0.25, 0.5, 0], ["O", "2a", 0, 0, 0], ["O", "24g", 0.1396, 0.1396, 0.41]], "relaxed_in": "r²SCAN", "starting_structure": "a calculated one from the Materials Project"}, "ground_state": {"method": "r²SCAN", "program": "dft", "energy_above_hull_meV_per_atom": 38, "magnetic_order": "none"}, "notes_on_the_results": {"notes": ["By Löwdin's projections, Al's p orbital along the axis of Vzz holds 0.39 electrons, and the two across it 0.41 each on average. These counts move charge from anions to cations, so they compare only between sites with like neighbours, and to about 0.03 electron. So small an imbalance says little about the gradient.", "The remaining notes are on the crystal's structure and ground state.", "Learned potentials relaxed some other structures of this formula and put them higher, and DFT didn't calculate them, so one may still be lower."]}, "run_times": {"this_property": ["r²SCAN single point with electric field gradients (23 atoms, 5×5×5 k-mesh): 8 s on 4 vCPUs (AMD EPYC).", "r²SCAN single point (23 atoms, 5×5×5 k-mesh): 17 s on 4 vCPUs (AMD EPYC).", "Together these used 1.7 vCPU-minutes."]}}